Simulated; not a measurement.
{"formula": "Zr4GaSb", "space_group": "P4/mcc", "property": "electric field gradients and quadrupole couplings", "method": {"name": "r²SCAN", "program": "dft", "known_error": "In our tests on 74 crystals, 83 quadrupole couplings of various elements lay typically 10% from the measured ones, and within 25% four times in five, though small ones can be far off."}, "notes": ["The gradients are for atoms at rest. Vzz is the tensor's principal value of largest size. A coupling is the size of eQVzz/h, for the isotope's tabulated quadrupole moment Q (Stone, IAEA, INDC(NDS)-0833, 2021).", "Spin–orbit coupling is left out, which can move the gradients at and beside Sb. In our tests it moved some heavy elements' by next to nothing, and Bi's in Bi₂Se₃ by over half."], "caution": "Some of these results are doubtful; see the notes after them.", "structure": {"cell": {"a": 6.777, "c": 5.635}, "sites": [["Zr", "8m", 0.1445, 0.3386, 0], ["Ga", "2a", 0, 0, 0.25], ["Sb", "2c", 0.5, 0.5, 0.25]], "relaxed_in": "r²SCAN", "starting_structure": "a calculated one from the Alexandria database"}, "values": {"sites": {"Zr": {"Vzz_1e21_V_per_m2": 3.47, "asymmetry": 0.46, "isotope": "91Zr", "quadrupole_coupling_size_MHz": 14.8, "highest_NQR_line_MHz": 4.27}, "Ga": {"Vzz_1e21_V_per_m2": 7.19, "asymmetry": 0.0, "isotope": "69Ga", "quadrupole_coupling_size_MHz": 29.7, "highest_NQR_line_MHz": 14.9}, "Sb": {"Vzz_1e21_V_per_m2": 26.6, "asymmetry": 0.0, "Vzz_axis": "along c (towards a neighbouring Sb)", "isotope": "121Sb", "quadrupole_coupling_size_MHz": 349, "highest_NQR_line_MHz": 105}}}, "ground_state": {"method": "r²SCAN", "program": "dft", "energy_above_hull_meV_per_atom": 81, "magnetic_order": "none"}, "notes_on_the_results": {"notes": ["By Löwdin's projections, Sb's p orbital along the axis of Vzz holds 1.00 electrons, and the two across it 1.31 each on average. These counts move charge from anions to cations, so they compare only between sites with like neighbours, and to about 0.03 electron. In our tests such counts followed large changes of a gradient, but not always those of about 10%.", "At Zr and Ga, a coarser mesh of k-points may change the gradient by up to a quarter, or by 0.04 × 10²¹ V/m² where it is small."]}, "run_times": {"this_property": ["r²SCAN single point with electric field gradients (12 atoms, 700 k-points): 15 s on 16 vCPUs (Intel Xeon).", "r²SCAN single point with electric field gradients (12 atoms, 360 k-points): 32 s on 4 vCPUs (Intel Xeon).", "r²SCAN single point (12 atoms, 360 k-points): 59 s on 4 vCPUs (Intel Xeon).", "Together these used 10 vCPU-minutes."]}}